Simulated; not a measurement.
{"formula": "CaS", "space_group": "Fm-3m", "property": "relaxed structure and ground state", "method": {"name": "r²SCAN+rVV10", "program": "dft", "in_general": "The crystal is relaxed with density functional theory in a plane-wave PAW code, using r²SCAN+rVV10, with spin. That is r²SCAN, a meta-GGA functional, with the nonlocal rVV10 term for dispersion forces. DFT starts from a learned potential's guess (PET-MAD or PET-OMat) where that lies near the starting structure, and from the starting structure too where the guess goes far. A few collinear magnetic orders are tried wherever a moment survives, and the relaxation keeps the starting symmetry unless such an order lowers it. All this is at 0 K, for perfectly ordered crystals, without zero-point energy, spin–orbit coupling or a Hubbard U."}, "structure": {"cell": {"a": 5.674}, "sites": [["Ca", "4a", 0, 0, 0], ["S", "4b", 0.5, 0.5, 0.5]], "relaxed_in": "r²SCAN+rVV10", "starting_structure": "a measured one from the Crystallography Open Database", "before_relaxation": {"space_group": "Fm-3m", "cell": {"a": 5.69}, "sites": [["Ca", "4a", 0, 0, 0], ["S", "4b", 0.5, 0.5, 0.5]]}}, "values": {"volume_Å3_per_atom": 22.84, "density_g_per_cm3": 2.62, "formation_energy_eV_per_atom": -2.485, "cohesive_energy_eV_per_atom": 5.13, "band_gap_eV": 2.74, "least_direct_gap_eV": 3.58, "magnetic_order": "none"}, "measured": ["Measured at an unlisted temperature: a = 5.690 Å (Wyckoff, Crystal Structures, volume 1, 1963; COD 9008606). The relaxed volume is 0.8% smaller."], "notes_on_the_results": {"notes": ["Relaxed CaS: space group Fm-3m, 2 atoms in the primitive cell, 22.84 Å³ per atom, 2.62 g/cm³", "Neighbours: Ca has 6 S at 2.84 Å [CaS₆ octahedron]. S has 6 Ca at 2.84 Å.", "Formation energy: −2.485 eV per atom, from fcc Ca (space group Fm-3m) and orthorhombic S₈ (space group Fddd).", "Cohesive energy: 5.13 eV per atom, from free atoms. The elements' own are Ca 2.21, S 3.08. The calculated values leave out spin–orbit coupling.", "Magnetism: no moments survive from a start with parallel spins.", "Band gap (r²SCAN+rVV10): 2.74 eV, indirect, from Γ to X. The least direct gap is 3.58 eV, at X."]}, "run_times": {"this_calculation": ["r²SCAN+rVV10 single point, 2 runs (2 atoms): 5 s (9×9×9 k-mesh) and 6 s (6×6×6 k-mesh, spin-polarised) on 4 vCPUs.", "r²SCAN+rVV10 relaxation (2 atoms, 6×6×6 k-mesh, 4 steps): 4 s on 4 vCPUs (AMD EPYC).", "r²SCAN+rVV10 single point with band energies, 2 runs (2 atoms, 6×6×6 k-mesh): 1 s (bands at 52 k-points) and 2 s (bands at 5 k-points) on 4 vCPUs.", "Together these used 72 vCPU-seconds."]}}